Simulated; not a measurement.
{"formula": "CaZrIr4", "space_group": "F-43m", "property": "relaxed structure and formation energy", "method": {"name": "r²SCAN", "program": "dft", "known_error": "On alloys and other crystals with few anions or none in our tests, it missed measured formation enthalpies by 0.05 eV per atom and volumes by 1.5% on average."}, "notes": ["A learned potential took the relaxation's first steps, and DFT finished it. No distortion of lower symmetry was looked for, except any that an order of spins or orbitals brings, so the crystal may be unstable against one.", "The values with spin–orbit coupling rest on a further run, with no atom moved. All the others leave it out.", "The hull is built from a list of measured and predicted phases of these elements, in the same method. Most of those were relaxed by a learned potential and then loosely by DFT, which in a few left the potential's cell as it was.", "In our tests the cohesive energies of 22 transition metals missed by 0.4 eV per atom on average, and a compound carries its elements' errors in proportion.", "The states at the Fermi level are averaged over about 0.1 eV.", "The formation energy is relative to fcc Ca, ω-Zr (lower in r²SCAN than its usual form) and fcc Ir.", "Our list of phases has no other structure of this formula, so none was compared."], "values": {"formation_energy_eV_per_atom": -0.638, "energy_above_hull_meV_per_atom": 66, "cohesive_energy_eV_per_atom": 6.68, "band_gap_eV": 0.0, "states_at_fermi_level_per_eV_per_atom": 0.43, "unenhanced_sommerfeld_coefficient_mJ_per_K2_per_mol_of_atoms": 1.02, "density_g_per_cm3": 14.51, "volume_Å3_per_atom": 17.17, "magnetic_order": "none", "formation_energy_with_spin_orbit_eV_per_atom": -0.646, "band_gap_with_spin_orbit_eV": 0.0, "states_at_fermi_level_with_spin_orbit_per_eV_per_atom": null, "dimensions_of_bonding": 3, "is_polar": false, "nearest_neighbours_Å": {"Ir–Ir": 2.63, "Ca–Ir": 3.08, "Zr–Ir": 3.09}, "neighbours": {"Ca": "12 Ir at 3.08 Å and 4 Zr at 3.22 Å", "Zr": "12 Ir at 3.09 Å and 4 Ca at 3.22 Å", "Ir": "6 Ir at 2.63 Å, 3 Ca at 3.08 Å and 3 Zr at 3.09 Å [icosahedron]"}, "lowest_mixture_of_other_formulas": [{"formula": "CaIr2", "space_group": "P6_3/mmc", "share_of_atoms": 0.5, "formation_energy_eV_per_atom": -0.545, "structure_is_by_analogy": true}, {"formula": "ZrIr2", "space_group": "I4_1/amd", "share_of_atoms": 0.5, "formation_energy_eV_per_atom": -0.863, "structure_is_from": "Alexandria"}], "energy_above_that_mixture_meV_per_atom": 66}, "structure": {"cell": {"a": 7.441}, "sites": [["Ca", "4a", 0, 0, 0], ["Zr", "4c", 0.25, 0.25, 0.25], ["Ir", "16e", 0.6251, 0.6251, 0.6251]], "relaxed_in": "r²SCAN", "before_relaxation": {"source": "a calculated one from the Alexandria database", "space_group": "F-43m", "cell": {"a": 7.495}, "sites": [["Ca", "4a", 0, 0, 0], ["Zr", "4c", 0.25, 0.25, 0.25], ["Ir", "16e", 0.6251, 0.6251, 0.6251]]}}, "notes_on_the_results": {"notes": ["No lower state came from starting with parallel spins.", "No value is given for the states at the Fermi level with spin–orbit coupling, since the states vary too steeply with energy there for an average to describe them."]}, "run_times": {"relaxation_and_ground_state": ["The learned potential PET-MAD, first guess at the structure, which DFT may not use (6 atoms): 13 s on 4 vCPUs (AMD EPYC).", "r²SCAN single point, 5 runs (6 atoms): from 3 s (7×7×7 k-mesh, light settings) to 15 s (5×5×5 k-mesh, spin-polarised) on 4 vCPUs, summing to 48 s.", "r²SCAN relaxation (6 atoms, 7×7×7 k-mesh, 4 steps): 20 s on 4 vCPUs (Intel Xeon).", "r²SCAN single point with band energies (6 atoms, 432 k-points, bands at 83 k-points): 9 s on 4 vCPUs (AMD EPYC).", "r²SCAN single point with density of states (6 atoms, 6×6×6 k-mesh, 12×12×12 k-mesh for the density of states): 6 s on 4 vCPUs (AMD EPYC).", "r²SCAN+SOC single point with density of states (6 atoms, 6×6×6 k-mesh, 12×12×12 k-mesh for the density of states): 12 s on 16 vCPUs (AMD EPYC).", "Together these used 9.6 vCPU-minutes."]}}